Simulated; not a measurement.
{"formula": "SrGaNbO5", "space_group": "C2/c", "property": "band gap", "method": {"name": "HSE06, without phonons or spin–orbit coupling, but for the values that name the coupling", "program": "dft"}, "notes": ["HSE06's band edges were sought on its k-mesh, at points where the ground state's bands lie at or near their edges, and where its own levels pointed to a narrower gap. So a place that symmetry doesn't fix is usually taken from those bands, and is only rough.", "Coordinates of k are in the reciprocal axes of the conventional cell."], "values": {"band_gap_eV": 4.56, "gap_type": "indirect", "valence_top_at": "near k = (0.3, 0, −0.15)", "conduction_bottom_at": "Γ", "least_direct_gap_eV": 4.62, "least_direct_gap_at": "Γ", "band_gap_with_spin_orbit_eV": 4.56}, "structure": {"cell": {"a": 6.91, "b": 9.245, "c": 7.484, "beta": 113.98}, "sites": [["Sr", "4e", 0, 0.3299, 0.25], ["Ga", "4e", 0, 0.6865, 0.25], ["Nb", "4a", 0, 0, 0], ["O", "4e", 0, 0.0617, 0.25], ["O", "8f", 0.0965, 0.2013, 0.6], ["O", "8f", 0.2003, 0.4401, 0.913]], "relaxed_in": "r²SCAN", "starting_structure": "a calculated one from the Alexandria database"}, "ground_state": {"method": "r²SCAN", "program": "dft", "energy_above_hull_meV_per_atom": 9, "band_gap_eV": 3.52, "magnetic_order": "none"}, "notes_on_the_results": {"notes": ["At their nearest, the two edges' k-points lie 0.27 Å⁻¹ apart.", "Spin–orbit coupling doesn't change the gap in r²SCAN on this structure, and so is taken not to change HSE06's."], "on_the_method": {"known_error": "In our tests on 35 oxides of early transition metals to which it gave over 4 eV, HSE06's gap was always wider than the measured one, mostly an edge of absorption, by 1.0 eV on average."}}, "run_times": {"this_property": ["HSE06 single point with band energies (16 atoms, 24 k-points, bands at 3 k-points): 13 s on 16 vCPUs (AMD EPYC).", "r²SCAN+SOC single point with band energies (16 atoms, 45 k-points, with a search for the band edges over many further k-points): 16 s on 16 vCPUs (AMD EPYC).", "Together these used 7.7 vCPU-minutes.", "Of these, the runs added for a study of the band edges with spin–orbit coupling (methods run: r²SCAN+SOC) used 4.3 vCPU-minutes.", "A calculation may also rest on runs that weren't added for it."]}}